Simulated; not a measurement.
{"formula": "MgV4O4(PO4)4", "space_group": "P-1", "property": "effective masses", "method": {"name": "r²SCAN+U without spin–orbit coupling or phonons, as the bare bands' conductivity masses, averaged over each edge's carriers at 300 K", "program": "The DFT code and BoltzTraP2 26.3.1"}, "notes": ["A carrier's mass is the harmonic mean over directions.", "The distance to the next band is the least at one k-point, among the states within 0.1 eV of the edge.", "A density-of-states mass is that of one band with both spins which would hold as many carriers.", "The moments are held in their order, which a real crystal may have lost at 300 K. Another order, even of nearly the same energy, can halve or double a heavy mass.", "These masses can depend strongly on the U, and with the same U two codes differed by a quarter in one of our tests. Real carriers in such a crystal may hop as small polarons, which are left out.", "Coordinates of k are in the reciprocal axes of the conventional cell.", "The remaining notes are on the crystal's structure and ground state.", "r²SCAN+U can choose the wrong magnetic order, or give one to a crystal that really has none.", "A U can give moments to a compound with one d electron that really has none, as it does the metal SrVO₃, and VO₂, whose ions really pair."], "caution": "Some of these results are doubtful; see the notes after them.", "values": {"electron_mass_mₑ": 6.3, "electron_masses_by_direction_mₑ": {"at 24° from the normal to the bc plane": 3.0, "at 15° from b": 8.3, "at 15° from the normal to the ab plane": 38}, "electron_density_of_states_mass_mₑ": 4.5, "effective_density_of_conduction_states_at_300_K_per_cm3": 2.4e+20, "conduction_bottom_at": "Γ", "distance_to_the_next_conduction_band_of_its_spin_eV": 0.1, "distance_to_the_conduction_bottom_of_the_other_spin_eV": 0.37, "hole_mass_mₑ": 2.9, "hole_masses_by_direction_mₑ": {"at 19° from [11−1]": 2.0, "at 16° from a": 2.4, "at 4° from [111]": 7.7}, "hole_density_of_states_mass_mₑ": 2.4, "effective_density_of_valence_states_at_300_K_per_cm3": 9.5e+19, "valence_top_at": "zone-boundary point k = (0.5, 0, 0)", "distance_to_the_next_valence_band_of_its_spin_eV": 0.11, "distance_to_the_valence_top_of_the_other_spin_eV": 1.42}, "structure": {"cell": {"a": 5.15, "b": 7.225, "c": 10.042, "alpha": 99.47, "beta": 104.2, "gamma": 109.72}, "sites": [["Mg", "1a", 0, 0, 0], ["V", "1b", 0, 0, 0.5], ["V", "1c", 0, 0.5, 0], ["V", "2i", 0.2123, 0.2712, 0.2709], ["P", "2i", 0.1399, 0.4408, 0.7076], ["P", "2i", 0.4606, 0.0566, 0.7951], ["O", "2i", 0.0187, 0.785, 0.375], ["O", "2i", 0.0449, 0.4444, 0.3446], ["O", "2i", 0.1023, 0.3192, 0.0818], ["O", "2i", 0.1949, 0.4587, 0.8674], ["O", "2i", 0.1937, 0.9793, 0.8447], ["O", "2i", 0.2109, 0.1686, 0.4153], ["O", "2i", 0.351, 0.0682, 0.1727], ["O", "2i", 0.3503, 0.027, 0.6332], ["O", "2i", 0.3547, 0.718, 0.1279], ["O", "2i", 0.4287, 0.5198, 0.6766]], "relaxed_in": "r²SCAN+U (U = 1 eV on V)", "starting_structure": "a calculated one from the Alexandria database"}, "ground_state": {"method": "r²SCAN+U", "program": "dft", "energy_above_hull_meV_per_atom": 62, "magnetic_order": "ferromagnetic", "kind_of_order_is_decided_in_this_method": false}, "notes_on_the_results": {"notes": ["HSE06 puts the conduction bottom at zone-boundary point k = (0, 0.5, −0.5), so the electrons' masses may differ from these.", "HSE06 puts the valence top at zone-boundary point k = (−0.5, 0.5, 0.5), so the holes' masses may differ from these.", "The gap of these bands, 0.30 eV, is well under HSE06's, 1.66, but HSE06 can overstate the gaps of such compounds, so either may be the nearer.", "The real crystal may be a metal, without these band edges.", "The remaining notes are on the crystal's structure and ground state.", "The magnetic order is undecided, since the lowest states are too close to rank with confidence."], "on_the_method": {"known_error": "We have no test on magnets or on bands as narrow as its electrons', whose masses depend strongly on the functional and the U, and whose real carriers often hop as small polarons."}}, "run_times": {"this_property": ["r²SCAN+U single point with band energies, 5 runs (29 atoms, 120 k-points, spin-polarised): from 42 s (bands at 86 k-points) to 77 s (bands at 320 k-points) on 16 vCPUs (AMD EPYC), summing to 5.6 min.", "BoltzTraP2, band interpolation and Boltzmann transport (29 atoms, 7 bands, 621 irreducible k-points): 10 s on 4 vCPUs (Intel Xeon).", "Together these used 91 vCPU-minutes."]}}